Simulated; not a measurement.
{"formula": "HfO2", "space_group": "Pbca", "property": "Bader charges", "method": {"name": "r²SCAN, with Bader's analysis of the density", "program": "our DFT code", "known_error": "In our tests on over 100 crystals, our DFT code's and VASP's mean charges of an element differed by 0.01 e in the median, and by about 0.3 e at most, in perchlorates, where our DFT code's match a calculation with all the electrons."}, "notes": ["Sites are numbered by element in the order of the structure's list, and are given only where an element's atoms differ by 0.05 e or more.", "A Bader charge is not an oxidation state: in a salt it's usually smaller, and in an alloy it also counts how the atoms share the space.", "Our own script averages the atoms' charges, and gives any maximum of the density on a bond between two like atoms of a non-metal or metalloid to those atoms.", "The values leave out spin–orbit coupling.", "The remaining notes are on the crystal's structure and ground state.", "A crystal with this formula and space group has been made, but this one began from another, predicted structure, and needn't have the same arrangement of atoms.", "The gap in r²SCAN is typically 20 to 30% too narrow, by our tests."], "values": {"mean_charges_e": {"Hf": 2.73, "O": -1.37}, "charges_of_unlike_sites_e": {"O1": -1.34, "O2": -1.39}, "mean_basin_volumes_Å3": {"Hf": 9.8, "O": 12.4}}, "structure": {"cell": {"a": 5.162, "b": 5.293, "c": 10.143}, "sites": [["Hf", "8c", 0.041, 0.1575, 0.138], ["O", "8c", 0.1716, 0.6642, 0.5329], ["O", "8c", 0.2471, 0.5878, 0.7761]], "relaxed_in": "r²SCAN", "starting_structure": "a calculated one from the Materials Project"}, "ground_state": {"method": "r²SCAN", "program": "our DFT code", "energy_above_hull_meV_per_atom": 10, "magnetic_order": "none"}, "notes_on_the_results": {"notes": ["The remaining notes are on the crystal's structure and ground state.", "The crystal lies 10 meV per atom above another structure of this formula, a measured one (COD 1528988) in space group P2_1/c."]}, "run_times": {"this_property": ["Our DFT code, r²SCAN single point with Bader charges (24 atoms, 144 k-points): 25 s on 4 vCPUs (AMD EPYC)."]}}